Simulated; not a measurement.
{"formula": "C12H10BiCl3N2", "space_group": "P-1", "property": "relaxed structure and formation energy", "method": {"name": "r²SCAN+rVV10", "program": "our DFT code", "known_error": "On molecular and organic crystals with hydrogen in our tests, none with a Hubbard U, it put 14 formation energies 0.1 eV per atom below their measured enthalpies, and made volumes 5% too small, on average. Its competing phases and elements may have used any of our builds. Put on one zero, their energies agreed within 0.13 meV per atom in nine of ten, but about one magnetic run in fifty ended in another state."}, "notes": ["The values with spin–orbit coupling rest on a further run, with no atom moved. All the others leave it out. In our tests on six compounds, our DFT code and VASP differed by 0.01 eV per atom on average in the coupling's effect on the formation energy.", "The hull is built from a list of measured and predicted phases of these elements, in the same method. Most of those were relaxed by a learned potential and then loosely by DFT, which in a few left the potential's cell as it was.", "Without spin–orbit coupling, which lowers free atoms of Tl, Pb, Bi and Po, the cohesive energy is too high.", "The formation energy leaves out zero-point energy, which matters with so much hydrogen.", "An organic compound can lie far above the hull and still keep, since its bonds change only over high barriers.", "The groups are judged by their atoms' distances, and leave out bonds to metals.", "A label such as N1 counts that element's sites, in the structure's order.", "Our list of phases has no other structure of this formula, so none was compared."], "caution": "Some of these results are doubtful; see the notes after them.", "values": {"formation_energy_eV_per_atom": -0.173, "energy_above_hull_meV_per_atom": 211, "cohesive_energy_eV_per_atom": 4.89, "band_gap_eV": 2.45, "gap_is_direct": false, "least_direct_gap_eV": 2.53, "density_g_per_cm3": 2.45, "volume_Å3_per_atom": 12.04, "magnetic_order": "none", "formation_energy_with_spin_orbit_eV_per_atom": -0.157, "band_gap_with_spin_orbit_eV": 2.43, "least_direct_gap_with_spin_orbit_eV": 2.53, "covalent_groups_of_non_metals_per_formula_unit": {"C12H10N2": 1}, "dimensions_of_bonding": 1, "is_polar": false, "nearest_neighbours_Å": {"H–C": 1.08, "N–C": 1.34, "C–C": 1.35, "N–Bi": 2.53, "Bi–Cl": 2.56, "H–Cl": 2.56}, "neighbours": {"N1 and N2": "2 C at 1.34 Å (119° apart) and 1 Bi at 2.53 Å", "H1, H2, H3, H4, H5, H6, H7, H8, H9 and H10": "1 C at 1.08 to 1.09 Å", "C1, C3, C4 and C8": "1 H at 1.08 to 1.09 Å, 1 N at 1.34 Å and 1 C at 1.38 Å (N–C–C 122 to 123°)", "C2, C6, C7, C9, C11 and C12": "1 H at 1.08 to 1.09 Å and 2 C at 1.35 to 1.45 Å (C–C–C 119 to 125°)", "C5 and C10": "3 C at 1.40 to 1.45 Å", "Bi": "2 N at 2.53 Å and 4 Cl (2 at 2.56 to 2.57 and 2 at 2.88 to 2.90 Å)", "Cl1": "1 Bi at 2.57 Å", "Cl2": "2 H at 2.64 and 2.71 Å (bonded to other atoms) and 2 Bi at 2.88 and 2.90 Å (Bi–Cl–Bi 95°)", "Cl3": "1 H at 2.56 Å (bonded to another atom) and 1 Bi at 2.56 Å"}, "lowest_mixture_of_other_formulas": [{"formula": "NH4Cl", "space_group": "P-43m", "share_of_atoms": 0.429, "formation_energy_eV_per_atom": -0.706, "structure_is_from": "the Materials Project"}, {"formula": "C", "share_of_atoms": 0.411}, {"formula": "CH4", "space_group": "I-43m", "share_of_atoms": 0.089, "formation_energy_eV_per_atom": -0.258, "structure_is_from": "the Materials Project"}, {"formula": "BiCl3", "space_group": "Cmc2_1", "share_of_atoms": 0.048, "formation_energy_eV_per_atom": -1.23, "structure_is_from": "our own calculations"}, {"formula": "Bi", "share_of_atoms": 0.024}], "energy_above_that_mixture_meV_per_atom": 211}, "structure": {"cell": {"a": 8.786, "b": 9.181, "c": 9.752, "alpha": 75.25, "beta": 64.61, "gamma": 73.96}, "sites": [["N", "2i", 0.1056, 0.1509, 0.2017], ["N", "2i", 0.2573, 0.2231, 0.7334], ["H", "2i", 0.0508, 0.6669, 0.8769], ["H", "2i", 0.1043, 0.5291, 0.1122], ["H", "2i", 0.1533, 0.396, 0.5976], ["H", "2i", 0.27, 0.983, 0.2851], ["H", "2i", 0.3023, 0.5895, 0.5982], ["H", "2i", 0.327, 0.5934, 0.1438], ["H", "2i", 0.3748, 0.0637, 0.8676], ["H", "2i", 0.4367, 0.1603, 0.2824], ["H", "2i", 0.4639, 0.76, 0.1228], ["H", "2i", 0.4762, 0.6626, 0.6869], ["C", "2i", 0.0592, 0.3007, 0.1555], ["C", "2i", 0.1454, 0.4085, 0.1499], ["C", "2i", 0.2398, 0.1046, 0.2444], ["C", "2i", 0.2391, 0.3668, 0.6583], ["C", "2i", 0.2846, 0.3624, 0.1961], ["C", "2i", 0.3228, 0.4737, 0.6589], ["C", "2i", 0.3318, 0.2051, 0.2434], ["C", "2i", 0.3639, 0.1812, 0.8085], ["C", "2i", 0.3689, 0.4783, 0.1954], ["C", "2i", 0.4318, 0.4327, 0.7392], ["C", "2i", 0.4531, 0.2805, 0.8137], ["C", "2i", 0.4858, 0.4519, 0.2579], ["Bi", "2i", 0.0767, 0.0388, 0.7574], ["Cl", "2i", 0.0584, 0.7609, 0.4166], ["Cl", "2i", 0.1979, 0.8308, 0.9813], ["Cl", "2i", 0.3284, 0.8968, 0.5516]], "relaxed_in": "r²SCAN+rVV10", "before_relaxation": {"source": "a measured one from the Crystallography Open Database", "space_group": "P-1", "cell": {"a": 8.81, "b": 9.244, "c": 9.924, "alpha": 74.79, "beta": 65.7, "gamma": 74.64}, "sites": [["N", "2i", 0.1041, 0.1468, 0.206], ["N", "2i", 0.2565, 0.2255, 0.7315], ["H", "2i", 0.0335, 0.6722, 0.875], ["H", "2i", 0.113, 0.5077, 0.1129], ["H", "2i", 0.1642, 0.3979, 0.6054], ["H", "2i", 0.2649, 0.9988, 0.2889], ["H", "2i", 0.3043, 0.5762, 0.6075], ["H", "2i", 0.3404, 0.5769, 0.1483], ["H", "2i", 0.3799, 0.0815, 0.8564], ["H", "2i", 0.4222, 0.1682, 0.2779], ["H", "2i", 0.4698, 0.7512, 0.1385], ["H", "2i", 0.4847, 0.6508, 0.6947], ["C", "2i", 0.0602, 0.2957, 0.1565], ["C", "2i", 0.1467, 0.4036, 0.15], ["C", "2i", 0.2347, 0.1037, 0.2517], ["C", "2i", 0.2379, 0.3681, 0.6596], ["C", "2i", 0.284, 0.36, 0.198], ["C", "2i", 0.3214, 0.4752, 0.6602], ["C", "2i", 0.3278, 0.2046, 0.2473], ["C", "2i", 0.3647, 0.1836, 0.8055], ["C", "2i", 0.3691, 0.4761, 0.1966], ["C", "2i", 0.4309, 0.4342, 0.7387], ["C", "2i", 0.4536, 0.283, 0.81], ["C", "2i", 0.4853, 0.4506, 0.259], ["Bi", "2i", 0.0748, 0.0395, 0.7617], ["Cl", "2i", 0.053, 0.7679, 0.4142], ["Cl", "2i", 0.1968, 0.8313, 0.9866], ["Cl", "2i", 0.3166, 0.9042, 0.5644]]}}, "measured": ["Measured at 200 K: a = 8.810 Å, b = 9.244 Å, c = 9.924 Å, α = 74.79°, β = 65.70° and γ = 74.64° (Sorg et al., Dalton transactions, 2020; COD 7703797). The relaxed volume is 3.5% smaller. In the measured cell, the relaxed fractional coordinates put every atom within 0.20 Å of its measured place."], "notes_on_the_results": {"notes": ["DFT reaches this structure both by itself and after a learned potential has taken the relaxation's first steps. No distortion of lower symmetry was looked for, except any that an order of spins or orbitals brings, so the crystal may be unstable against one.", "Through its 2 N and 4 Cl, Bi shares an edge with 1 Bi. That count leaves out C.", "The strongest bonds, judged by their lengths, form chains, and the shortest contact between those is H–H at 2.49 Å. Between atoms other than H it is C–C at 3.37 Å.", "The formation energy is relative to N₂ molecules, H₂ molecules, graphite, rhombohedral Bi and Cl₂ molecules.", "No moments survive from a start with parallel spins.", "The band gap is indirect, from the zone-boundary point k = (0.5, 0, 0.5) to the zone-boundary point k = (0, 0, 0.5). The least direct gap lies at the zone-boundary point k = (0, 0, 0.5). Here k is in the reciprocal axes of the conventional cell.", "Spin–orbit coupling narrows the gap in r²SCAN+rVV10 little, if at all. In our tests on such compounds of Pb, Bi or Po, that gap was typically 20 to 30% narrower than HSE06's, which may itself be too wide."]}, "run_times": {"relaxation_and_ground_state": ["The learned potential PET-MAD, first guess at the structure, which DFT may not use (56 atoms): 54 s on 4 vCPUs (AMD EPYC).", "Our DFT code, r²SCAN+rVV10 single point, 3 runs (56 atoms): from 6 s (12 k-points) to 23 s (18 k-points, spin-polarised) on 16 vCPUs (AMD EPYC), summing to 46 s.", "Our DFT code, r²SCAN+rVV10 relaxation, 5 runs (56 atoms): from 17 s (18 k-points, 2 steps) to 37 s (12 k-points, 13 steps) on 16 vCPUs (AMD EPYC), summing to 2.3 min.", "Our DFT code, r²SCAN+rVV10 single point with band energies, 3 runs (56 atoms, 18 k-points): from 19 s (bands at 45 k-points) to 28 s (bands at 95 k-points) on 16 vCPUs (AMD EPYC), summing to 66 s.", "Our DFT code, r²SCAN+rVV10+SOC single point with band energies (56 atoms, 12 k-points, bands at 14 k-points): 27 s on 16 vCPUs (AMD EPYC).", "Together these used 78 vCPU-minutes."]}}